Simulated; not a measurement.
{"formula": "Sr3AlP3", "space_group": "Cmce", "property": "large polarons", "method": {"name": "r²SCAN+rVV10, by Fröhlich's model and Feynman's solution of it, from the band masses, the Born charges and the vibrations at Γ, with the response to a field in r²SCAN", "program": "dft", "known_error": "In our tests on six simple semiconductors and halides, the electrons' coupling lay within 20% of the value that follows from measurements in five (listed by Devreese, arXiv:cond-mat/0004497) and was half of it in CuCl (whose measured phonon we took from memory), and holes, edges of d or f bands and compounds of Pb, Bi or Po weren't tested."}, "notes": ["Masses are in electron masses, at the polar phonons' energy from each band edge, and α is the Fröhlich coupling. The model leaves out short-range forces, which can trap a carrier whatever its α.", "The remaining notes are on the crystal's structure and ground state.", "The gap in r²SCAN+rVV10 is typically 20 to 30% too narrow, by our tests."], "caution": "Some of these results are doubtful; see the notes after them.", "structure": {"cell": {"a": 18.642, "b": 6.435, "c": 12.372}, "sites": [["Sr", "8f", 0, 0.1688, 0.1529], ["Sr", "16g", 0.1772, 0.1848, 0.8684], ["Al", "8d", 0.4159, 0, 0], ["P", "8f", 0, 0.2075, 0.4003], ["P", "16g", 0.1576, 0.2004, 0.6189]], "relaxed_in": "r²SCAN+rVV10", "starting_structure": "a calculated one from the Alexandria database"}, "values": {"electron_frohlich_coupling": 1.22, "electron_polaron_binding_meV": 41, "electron_polaron_mass_m_e": 0.77, "hole_frohlich_coupling": 1.64, "hole_polaron_binding_meV": 56, "hole_polaron_mass_m_e": 1.6, "mean_longitudinal_polar_phonon_meV": 33}, "ground_state": {"method": "r²SCAN+rVV10", "program": "dft", "energy_above_hull_meV_per_atom": 0, "magnetic_order": "none"}, "notes_on_the_results": {"notes": ["ε∞ is 7.11 and ε₀ is 15.4, and 1/ε∞ − 1/ε₀, as a mean over directions, is 0.0758. The longitudinal polar modes that screen most lie between 24 and 52 meV.", "Electrons, at Γ: the conductivity mass is 0.61, and α uses ⟨√m⟩² = 0.61. Summed over the polar modes, α is 1.22, and with a mean phonon of 33 meV the length √(ħ/2mω) is 13.7 Å. The polaron is bound by 41.1 meV, and its mass is 0.77.", "Holes, at Γ: the conductivity mass is 1.1, and α uses ⟨√m⟩² = 1.1. Summed over the polar modes, α is 1.64, and with a mean phonon of 33 meV the length √(ħ/2mω) is 10.1 Å. The polaron is bound by 55.9 meV, and its mass is 1.6. With the band's anisotropy, the coupling adds to the polaron's mass, to first order, as α = 2.14 would in a round band. By direction and band, the masses run from about 0.33 to 3.7 or more, so one mass stands for them only roughly. The band is no ellipsoid, and by a rough estimate its warping could change the polaron's mass by a tenth to a fifth.", "Each band within 0.12 eV of an edge is calculated out to 0.4 Å⁻¹ from it, and interpolated smoothly between the calculated directions. The conductivity mass is from the carriers' mean squared speed in those bands, by Boltzmann's weights. Their kT is set to two fifths of the phonons' energy, so that a parabolic band's current would be carried at that energy.", "For the coupling and the range of masses, a band is taken as a parabola in each direction, which understates α and the polaron's mass where it flattens further out. Where it doesn't reach the phonons' energy, the parabola is fitted where it comes nearest to that, and is rough. In the coupling, a split-off band counts by its Boltzmann factor at 300 K, or is left out if it's over 0.04 eV away and flat in some direction. A polaron's mass is the conductivity mass times the factor that Feynman's whole solution gives for the ellipsoid that best fits its band.", "With so narrow a calculated gap, ε∞ and a light band's mass can be far off, and the polarons' values with them.", "The remaining notes are on the crystal's structure and ground state.", "Learned potentials relaxed some other structures of this formula and put them higher, and DFT didn't calculate them, so one may still be lower."]}, "run_times": {"this_property": ["r²SCAN+rVV10 finite-difference Γ-point phonons with their ground state (28 atoms, 45 k-points): 12 min on 16 vCPUs (Intel Xeon).", "r²SCAN DFPT permittivity and Born charges with their ground state (28 atoms, 45 k-points, further k-points of its own for the field's response): 1.9 min on 16 vCPUs (AMD EPYC).", "r²SCAN+rVV10 single point with band energies (28 atoms, 12 k-points, bands at 56 k-points): 38 s on 16 vCPUs (Intel Xeon).", "Together these used 3.8 vCPU-hours."]}}